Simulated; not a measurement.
{"formula": "HfTiN2", "space_group": "R-3m", "property": "orbital make-up of the electronic states", "method": {"name": "r²SCAN, with Löwdin's projections of the states", "program": "our DFT code", "known_error": "In our tests on 61 crystals, our DFT code and VASP agreed within 0.05 eV on a centre and 1 point on a share nine times in ten, but another choice of orbitals often changes a share by 10 to 60% of itself, and typically moves a centre by 0.1 eV, or by 0.3 for an early metal's d and 0.7 for a metal's p."}, "notes": ["Our DFT code projects the states on free atoms' orbitals, made orthogonal by Löwdin's method, and our own script averages over energy, so counts and shares are approximate.", "A shell's centre is the mean energy of the middle 80% of its filled states, over all its element's atoms, and its marks are the means around their 10% and 90% points. Its count includes its share of the bonds, so a formally empty shell has one too.", "What a shell has below the lowest energy that is counted, as in the 2s bands of N, O and F, is left out, so its count can be short.", "Energies are from the Fermi level, and states are counted down to −12 eV. A shell may have gaps between its marks, so its centre is a mean and needn't be a level. Weight in a distant band can pull a mark far out, and the centre too.", "Densities of states are of both spins, and are converged to about 5%, except beside narrow peaks and in dips. Those at the Fermi level are averaged over about 0.1 eV, so beside a steep edge they take in its tail.", "The rest of the states lies in shells that aren't named, such as most elements' outer s, or in no orbital, as between the atoms. Most metals' empty p shells aren't projected on, so their neighbours' counts and shares take in part of that weight.", "These states are calculated without spin–orbit coupling, which would split Hf 5d."], "values": {"filled_shells": {"Hf 5d": {"electrons_per_atom": 2.3, "centre_eV": -5.06, "lower_mark_eV": -7.5, "upper_mark_eV": -0.8}, "Ti 3d": {"electrons_per_atom": 2.5, "centre_eV": -3.6, "lower_mark_eV": -6.7, "upper_mark_eV": -0.3}, "N 2p": {"electrons_per_atom": 4.2, "centre_eV": -5.65, "lower_mark_eV": -7.4, "upper_mark_eV": -3.9}}, "states_at_the_fermi_level_per_eV_per_atom": 0.39, "mean_states_per_eV_per_atom_in_ranges_from_the_fermi_level": {"−1.5 to 0 eV": 0.25, "−0.3 to 0 eV": 0.36, "0 to 0.3 eV": 0.42, "0 to 1.5 eV": 0.53}, "shares_at_the_fermi_level_percent": {"Ti 3d": 64, "Hf 5d": 20, "N 2p": 13, "the rest": 3}, "states_at_the_fermi_level_per_eV_per_atom_of_its_element": {"Hf 5d": 0.31, "Ti 3d": 1.0, "N 2p": 0.1}}, "structure": {"cell": {"a": 3.119, "c": 15.106}, "sites": [["Hf", "3a", 0, 0, 0], ["Ti", "3b", 0, 0, 0.5], ["N", "6c", 0, 0, 0.2474]], "relaxed_in": "r²SCAN", "starting_structure": "a calculated one from the Materials Project"}, "ground_state": {"method": "r²SCAN", "program": "our DFT code", "energy_above_hull_meV_per_atom": 41, "magnetic_order": "none"}, "notes_on_the_results": {"notes": ["Within 1.5 eV of the Fermi level the density of states, per eV and atom and averaged over about 0.1 eV, is highest (1.03) at the upper end of that range. Within 1.5 eV of the Fermi level it is lowest (0.14) at the lower end of that range."]}, "run_times": {"this_property": ["Our DFT code, r²SCAN single point with density of states (4 atoms, 13×13×13 k-mesh, 25×25×25 k-mesh for the density of states): 8 s on 16 vCPUs (AMD EPYC)."]}}